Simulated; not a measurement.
{"formula": "Ag5I4Cl", "space_group": "R3m", "property": "band gap", "method": {"name": "HSE06, without phonons or spin–orbit coupling, but for the values that name the coupling", "program": "dft", "known_error": "In our tests on 80 compounds of Cu or Ag, HSE06 missed the measured gap by 0.35 eV on average, and was usually too narrow."}, "notes": ["The change that spin–orbit coupling makes to the gap is from HSE06 made self-consistent with it."], "values": {"band_gap_eV": 2.21, "gap_type": "direct", "valence_top_at": "Γ", "conduction_bottom_at": "Γ", "least_direct_gap_eV": 2.21, "band_gap_with_spin_orbit_eV": 1.94, "least_direct_gap_with_spin_orbit_eV": 1.94}, "structure": {"cell": {"a": 4.538, "c": 55.105}, "sites": [["Ag", "3a", 0, 0, 0], ["Ag", "3a", 0, 0, 0.1942], ["Ag", "3a", 0, 0, 0.402], ["Ag", "3a", 0, 0, 0.5971], ["Ag", "3a", 0, 0, 0.7907], ["I", "3a", 0, 0, 0.051], ["I", "3a", 0, 0, 0.2451], ["I", "3a", 0, 0, 0.6481], ["I", "3a", 0, 0, 0.8422], ["Cl", "3a", 0, 0, 0.4487]], "relaxed_in": "r²SCAN+rVV10", "starting_structure": "a calculated one from the Alexandria database"}, "ground_state": {"method": "r²SCAN+rVV10", "program": "dft", "energy_above_hull_meV_per_atom": 45, "band_gap_eV": 1.42, "band_gap_with_spin_orbit_eV": 1.2, "magnetic_order": "none"}, "run_times": {"this_property": ["HSE06 single point with band energies (10 atoms, 64 k-points, bands at 1 k-point): 40 s on 16 vCPUs (Intel Xeon 6975P-C).", "HSE06 single point (10 atoms, 16 k-points): 19 s on 16 vCPUs (Intel Xeon).", "HSE06+SOC single point (10 atoms, 16 k-points): 91 s on 16 vCPUs (Intel Xeon).", "Together these used 40 vCPU-minutes."]}}